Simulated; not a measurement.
{"formula": "TlAgS", "space_group": "Pnma", "property": "refractive index and optical absorption", "method": {"name": "r²SCAN by independent particles, moved to HSE06's gap, without excitons, local fields, phonons or spin–orbit coupling", "program": "dft", "known_error": "In our tests on 54 crystals with direct gaps over 1.2 eV, it missed the refractive index measured below the gap by 3% on average, while Abbe numbers were about a quarter too high, and absorption near the edge was often only half the measured."}, "notes": ["If p, d or f levels of Tl form a band edge, spin–orbit coupling mixes them, which can brighten a weak or forbidden transition, though not one that parity forbids, and can shrink the spread between polarisations.", "The onsets share the error of HSE06's gap. In our tests on 80 compounds of Cu or Ag, HSE06 missed the measured gap by 0.35 eV on average, and was usually too narrow.", "Coordinates of k are in the reciprocal axes of the conventional cell.", "The remaining notes are on the crystal's structure and ground state.", "r²SCAN puts Cu's and Ag's filled d levels too high, so such a compound's gap is typically 0.6 to 1.1 eV too narrow, and can close."], "caution": "Some of these results are doubtful; see the notes after them.", "values": {"refractive_index_at_long_wavelengths": 3.11, "electronic_permittivity": 9.66, "refractive_index_at_589_nm": 3.48, "refractive_index_at_589_nm_by_polarisation": {"along a": 3.35, "along b": 3.43, "along c": 3.66}, "birefringence_at_long_wavelengths": 0.211, "birefringence_at_589_nm": 0.313, "abbe_number": null, "onset_of_direct_absorption_at_1_per_μm_eV": 1.32, "onset_above_band_gap_eV": 0.25, "onset_of_direct_absorption_at_10_per_μm_eV": 2.35, "direct_absorption_at_589_nm_per_μm": 7.6, "efficiency_of_an_ideal_solar_cell_0.5_μm_thick_by_direct_absorption_percent": 26.3}, "structure": {"cell": {"a": 9.235, "b": 4.4, "c": 7.181}, "sites": [["Tl", "4c", -0.0011, 0.25, 0.2279], ["Ag", "4c", 0.2349, 0.25, 0.5721], ["S", "4c", 0.3053, 0.25, 0.9105]], "relaxed_in": "r²SCAN", "starting_structure": "a calculated one from the Materials Project"}, "ground_state": {"method": "r²SCAN", "program": "dft", "energy_above_hull_meV_per_atom": 13, "magnetic_order": "none"}, "notes_on_the_results": {"notes": ["Every transition is moved up by 0.42 eV, which makes the least direct gap 1.07 eV, as in HSE06. That is also its band gap.", "The transition across r²SCAN's least direct gap, at a point near k = (0.09, 0, 0), is forbidden or nearly so: its Kane energy 2|p|²/m is under 0.01 eV. The first transition at that point whose mean Kane energy is 1 eV or more lies 0.27 eV higher.", "Some polarisation reaches 1 per μm at 1.29 eV, and at 1.54 eV all of them do, a spread of 0.26 eV. By axis, it is first reached at 1.54 eV along a, 1.29 eV along b and 1.36 eV along c.", "Up to 8 eV, the mean ε₂, smoothed, has a peak of 14 at 3.4 eV.", "Light of 589 nm lies above the direct gap, so the index there is the real part of a complex one, which we haven't tested and which can change fast with the wavelength. The mean index rises by 0.3526 from 656 to 486 nm, for an Abbe number of 7.0, which doesn't count, since the crystal absorbs at or near those wavelengths.", "Sunlight (AM1.5G) offers 44.9 mA/cm² above the band gap of 1.07 eV, of which a film 500 nm thick on a mirror, with no reflection at its front, absorbs 36.9. With only the radiative loss of a perfect absorber with that gap, a film's efficiency would be 26.3%.", "Spin–orbit coupling, which is left out, narrows the least direct gap by 0.09 eV, and may move the onsets by as much.", "The remaining notes are on the crystal's structure and ground state.", "The crystal's relaxation moved far from the starting structure."]}, "run_times": {"this_property": ["HSE06 single point with band energies (12 atoms, 72 k-points, bands at 4 k-points): 36 s on 16 vCPUs (AMD EPYC).", "HSE06 single point (12 atoms, 72 k-points): 2.0 min on 16 vCPUs (AMD EPYC).", "r²SCAN single point with independent-particle optics, 2 runs (12 atoms, 108 k-points): 21 s (1 k-point for the optics, 19 empty bands) and 8.3 min (54 empty bands) on 4 vCPUs (AMD EPYC).", "Together these used 76 vCPU-minutes."]}}